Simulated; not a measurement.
{"formula": "Zn2SiO4", "space_group": "I-42m", "property": "Raman spectrum", "method": {"name": "harmonic modes at Γ, from force constants, Born charges and Raman tensors by perturbation theory in r²SCAN, with Placzek's formula for a powder's areas at 532 nm and 300 K, off resonance", "program": "The DFT code, with our own scripts for the modes, their symmetries and their areas", "known_error": "In our tests on 40 insulators, half of 110 measured Raman lines were met within 1.4%, and nine in ten within 7%; the line of largest area was the one that is measured strongest in 8 of 10 crystals (whose spectra we took from memory), and no efficiency was set against a measured one."}, "notes": ["Strongest means of largest area. Widths aren't calculated, and a narrow line may stand taller.", "Only a few kinds of bond are examined in naming a mode's motion, so it may also stretch others.", "Stability away from Γ wasn't calculated.", "The remaining notes are on the crystal's structure and ground state.", "The gap in r²SCAN is typically 20 to 30% too narrow, by our tests."], "caution": "Some of these results are doubtful; see the notes after them.", "values": {"lines_allowed_by_symmetry": 12, "strongest_line_cm-1": 846, "strongest_line_percent_of_area": 47, "strongest_line_efficiency_1e-9_per_cm_per_sr": 41, "total_efficiency_1e-9_per_cm_per_sr": 87, "lines": [{"frequency_cm-1": 144, "symmetry": "B1", "area_percent_of_strongest": 6, "kinetic_energy_and_motion": "Zn 98%"}, {"frequency_cm-1": 178, "symmetry": "E", "area_percent_of_strongest": 1, "kinetic_energy_and_motion": "O 60%, Zn 36%"}, {"frequency_cm-1": 219, "symmetry": "E", "area_percent_of_strongest": "<1", "kinetic_energy_and_motion": "Zn 78%"}, {"frequency_cm-1": 274, "symmetry": "B2", "area_percent_of_strongest": "<1", "kinetic_energy_and_motion": "O 53%, Zn 39%; shifts SiO₄ groups"}, {"frequency_cm-1": 371, "symmetry": "E", "area_percent_of_strongest": "<1", "kinetic_energy_and_motion": "O 60%, Zn 24%, Si 16%; stretches Zn–O"}, {"frequency_cm-1": 377, "symmetry": "A1", "area_percent_of_strongest": 92, "kinetic_energy_and_motion": "O 100%; bends SiO₄ groups"}, {"frequency_cm-1": 459, "symmetry": "B2", "area_percent_of_strongest": 2, "kinetic_energy_and_motion": "O 61%, Si 37%; bends SiO₄ groups"}, {"frequency_cm-1": 544, "symmetry": "B1", "area_percent_of_strongest": "<1", "kinetic_energy_and_motion": "O 98%; bends SiO₄ groups"}, {"frequency_cm-1": 568, "symmetry": "E", "area_percent_of_strongest": 1, "kinetic_energy_and_motion": "O 79%, Si 17%; bends SiO₄ groups"}, {"frequency_cm-1": 846, "symmetry": "A1", "area_percent_of_strongest": 100, "kinetic_energy_and_motion": "O 100%; stretches Si–O symmetrically"}, {"frequency_cm-1": 891, "symmetry": "B2", "area_percent_of_strongest": 1, "kinetic_energy_and_motion": "O 57%, Si 43%; stretches Si–O antisymmetrically"}, {"frequency_cm-1": 911, "symmetry": "E", "area_percent_of_strongest": 10, "kinetic_energy_and_motion": "O 59%, Si 41%; stretches Si–O antisymmetrically"}], "optical_modes_by_where_symmetry_allows_them": {"Raman": "2A1 + 2B1", "Raman and infrared": "3B2 + 5E", "neither Raman nor infrared": "A2"}, "mean_electronic_permittivity": 3.03}, "structure": {"cell": {"a": 4.727, "c": 7.692}, "sites": [["Zn", "4d", 0, 0.5, 0.25], ["Si", "2a", 0, 0, 0], ["O", "8i", 0.2, 0.2, 0.1215]], "relaxed_in": "r²SCAN", "starting_structure": "a calculated one from the Alexandria database"}, "ground_state": {"method": "r²SCAN", "program": "dft", "energy_above_hull_meV_per_atom": 30, "magnetic_order": "none"}, "notes_on_the_results": {"notes": ["The line at 377 cm⁻¹ is 92% as strong as the strongest, so a small error could make them change places.", "In the vibration at 846 cm⁻¹, with the largest move of an atom taken as 0.1 Å, the first-order changes of length include +0.10 Å for Si–O (1.63 Å long) and −0.05 Å for Zn–O (1.97 Å long).", "Polar modes are given at their transverse frequencies, with only the Raman area that is scattered within about 15 cm⁻¹ of those. Their longitudinal and oblique waves scatter at other frequencies, up to 1000 cm⁻¹, and are left out of the lines, the total and the shares.", "The remaining notes are on the crystal's structure and ground state.", "The crystal lies 30 meV per atom above another structure of this formula, a measured one (COD 9007627) in space group R-3."]}, "run_times": {"this_property": ["r²SCAN DFPT Γ-point phonons, permittivity and Born charges with their ground state (7 atoms, 5×5×5 k-mesh, further k-points of its own for the field's response): 26 s on 4 vCPUs (Intel Xeon).", "r²SCAN DFPT Raman tensors and χ⁽²⁾ with their ground state (7 atoms, 4×4×4 k-mesh, 5×5×5 k-mesh for the density and further k-points of its own for the field's response): 22 s on 16 vCPUs (Intel Xeon).", "Together these used 7.6 vCPU-minutes."]}}